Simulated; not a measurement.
{"formula": "PbZrO3", "space_group": "Pbam", "property": "a dopant's or impurity's charge states, levels and formation energy", "of": {"defect": "Ce on Zr's site"}, "series": ["Guests on Zr's site in PbZrO3 (Pbam)", "Ce on Zr's site in different crystals"], "results": {"r²SCAN": {"method": {"name": "r²SCAN supercell at one k-point, searched from several starting structures in PBEsol, corrected for its size, and set against HSE06's band edges", "program": "VASP 6.6.1 for the supercells and the alignment of the band edges, and our DFT code for the host's permittivities, gap in HSE06 and competing phases, with our own scripts for the search, the relaxations and the size correction", "known_error": "Levels of a 4f shell weren't checked against measurement. In r²SCAN, Eu's lay 1.1 and 2.9 eV nearer the valence band, in two crystals, than an empirical model of spectra puts them. Formation energies were checked only for 8 interstitial 3d metals in Si, and were 0.43 eV (16%) from measured ones on average, and mostly too low.", "formation_energies": "They are VASP's, and aren't shifted to our DFT code's, since no repeat in that code gave one. Only one of the host's elements is set by our DFT code's formation energy of the host. VASP's PAW files here are lighter, and on 247 binary compounds such files' formation energies differed from our DFT code's by 2% on average, but by up to 0.6 eV an ion in oxides."}, "values": {"stable_charges": null, "transition_levels": null, "formation_energy_with_fermi_level_at_valence_band_top_eV": null, "formation_energy_with_fermi_level_in_mid_gap_eV": null}}, "HSE06": {"method": {"name": "HSE06 supercell at one k-point, with the atoms relaxed from where r²SCAN left them after a search in PBEsol, and corrected for its size", "program": "Our DFT code, after the semilocal runs in VASP 6.6.1, with our own scripts for the search, the relaxations and the size correction", "known_error": "Levels of a 4f shell weren't checked against measurement. In r²SCAN, Eu's lay 1.1 and 2.9 eV nearer the valence band, in two crystals, than an empirical model of spectra puts them."}, "values": {"stable_charges": null, "transition_levels": null}}, "DD-RSH-CAM": {"method": {"name": "DD-RSH-CAM supercell at one k-point, with the atoms relaxed from where r²SCAN left them after a search in PBEsol, and corrected for its size", "program": "Our DFT code, after the semilocal runs in VASP 6.6.1, with our own scripts for the search, the relaxations and the size correction", "known_error": "Levels of a 4f shell weren't checked against measurement. In r²SCAN, Eu's lay 1.1 and 2.9 eV nearer the valence band, in two crystals, than an empirical model of spectra puts them."}, "values": {"stable_charges": null, "transition_levels": null}}}, "explaining_quantities": {"about": "These are for the first supercell, and the charges that came out stable, except those whose energy is only an estimate. Each functional relaxes from the last one's structure, and stops once it's predicted to gain under 8 meV more (16 in r²SCAN, after its first step), so distances may be a few hundredths of an Å off its own minimum, or still the last one's. One k-point can split bonds that should be equal, by as much as 6% for a soft centre in a narrow gap, and so a splitting of that size doesn't show a real distortion. A guest's move off its site may be false too. Orbitals are Kohn–Sham ones at the supercell's one k-point, which misses the band edges, and count from that functional's own valence-band top with no correction for the cell's charge, so they aren't transition levels. The nearest atoms needn't all be bonded.", "host_band_edges_on_r²SCAN's_structure_with_the_mean_potentials_aligned": {"r²SCAN": {"valence_band_top_eV": 0.0, "conduction_band_bottom_eV": 3.27}, "HSE06": {"valence_band_top_eV": -0.44, "conduction_band_bottom_eV": 3.41}}, "r²SCAN": {"moments_and_shares": "within VASP's atomic spheres", "nearest_atoms_of_the_replaced_atom_Å": {"O": [2.05, 2.06, 2.1, 2.11, 2.16, 2.21]}, "by_charge": {"+1": {"is_settled": false, "nearest_atoms_Å": {"O": [2.18, 2.22, 2.22, 2.23, 2.24, 2.3]}, "guest_off_its_site_Å": 0.03, "largest_move_of_a_host_atom_Å": 0.46, "percent_of_the_trapped_carrier_on_the_guest": 1}, "0": {"is_settled": false, "nearest_atoms_Å": {"O": [2.18, 2.19, 2.23, 2.24, 2.24, 2.3]}, "guest_off_its_site_Å": 0.02, "largest_move_of_a_host_atom_Å": 0.22, "the_cell's_moment_μB": 0, "highest_filled_orbital": {"eV": -0.2, "percent_on_the_guest": 0}, "lowest_empty_orbital": {"eV": 1.92, "percent_on_the_guest": 99}}, "-1": {"is_settled": false, "nearest_atoms_Å": {"O": [2.25, 2.28, 2.3, 2.35, 2.37, 2.38]}, "guest_off_its_site_Å": 0.06, "largest_move_of_a_host_atom_Å": 0.52, "the_cell's_moment_μB": 1, "moment_on_the_guest_μB": 0.91, "highest_filled_orbital": {"eV": 3.26, "percent_on_the_guest": 96}, "lowest_empty_orbital": {"eV": 3.82, "percent_on_the_guest": 6}}, "-3": {"is_settled": false, "nearest_atoms_Å": {"O": [2.25, 2.29, 2.33, 2.35, 2.38, 2.4]}, "guest_off_its_site_Å": 0.17, "largest_move_of_a_host_atom_Å": 1.3, "the_cell's_moment_μB": 1, "moment_on_the_guest_μB": 0.85, "highest_filled_orbital": {"eV": 3.12, "percent_on_the_guest": 90}, "lowest_empty_orbital": {"eV": 3.73}}}}, "HSE06": {"moments_and_shares": "Hirshfeld's and Voronoi's, in our DFT code", "nearest_atoms_of_the_replaced_atom_Å": {"O": [2.03, 2.05, 2.09, 2.11, 2.16, 2.22]}, "by_charge": {"+4": {"is_settled": false, "nearest_atoms_Å": {"O": [2.08, 2.13, 2.17, 2.19, 2.38, 2.43]}, "guest_off_its_site_Å": 0.12, "largest_move_of_a_host_atom_Å": 1.62, "the_cell's_moment_μB": 0, "highest_filled_orbital": {"eV": -0.24, "percent_on_the_guest": 0}, "lowest_empty_orbital": {"eV": 2.43, "percent_on_the_guest": 2}}, "0": {"is_settled": false, "nearest_atoms_Å": {"O": [2.15, 2.17, 2.22, 2.22, 2.23, 2.3]}, "guest_off_its_site_Å": 0.01, "largest_move_of_a_host_atom_Å": 0.19, "the_cell's_moment_μB": 0, "highest_filled_orbital": {"eV": -0.28, "percent_on_the_guest": 0}, "lowest_empty_orbital": {"eV": 3.59, "percent_on_the_guest": 92}}, "-1": {"is_settled": false, "nearest_atoms_Å": {"O": [2.25, 2.27, 2.3, 2.35, 2.38, 2.39]}, "guest_off_its_site_Å": 0.06, "largest_move_of_a_host_atom_Å": 0.51, "the_cell's_moment_μB": 1, "moment_on_the_guest_μB": 0.98, "highest_filled_orbital": {"eV": 2.24, "percent_on_the_guest": 95}, "lowest_empty_orbital": {"eV": 4.51, "percent_on_the_guest": 1}}, "-3": {"is_settled": false, "nearest_atoms_Å": {"O": [2.27, 2.31, 2.35, 2.38, 2.41, 2.43]}, "guest_off_its_site_Å": 0.18, "largest_move_of_a_host_atom_Å": 1.3, "the_cell's_moment_μB": 1, "moment_on_the_guest_μB": 0.98, "highest_filled_orbital": {"eV": 2.67, "percent_on_the_guest": 11}, "lowest_empty_orbital": {"eV": 4.46, "percent_on_the_guest": 3}}}}, "DD-RSH-CAM": {"moments_and_shares": "Hirshfeld's and Voronoi's, in our DFT code", "nearest_atoms_of_the_replaced_atom_Å": {"O": [2.01, 2.05, 2.09, 2.1, 2.13, 2.25]}, "by_charge": {"+4": {"is_settled": false, "nearest_atoms_Å": {"O": [2.07, 2.1, 2.19, 2.2, 2.39, 2.42]}, "guest_off_its_site_Å": 0.13, "largest_move_of_a_host_atom_Å": 1.62, "the_cell's_moment_μB": 0, "highest_filled_orbital": {"eV": -0.31, "percent_on_the_guest": 0}, "lowest_empty_orbital": {"eV": 3.11, "percent_on_the_guest": 2}}, "0": {"is_settled": false, "nearest_atoms_Å": {"O": [2.12, 2.18, 2.2, 2.22, 2.23, 2.35]}, "guest_off_its_site_Å": 0.03, "largest_move_of_a_host_atom_Å": 0.17, "the_cell's_moment_μB": 0, "highest_filled_orbital": {"eV": -0.37, "percent_on_the_guest": 0}, "lowest_empty_orbital": {"eV": 5.0, "percent_on_the_guest": 5}}, "-1": {"is_settled": false, "nearest_atoms_Å": {"O": [2.24, 2.27, 2.32, 2.35, 2.4, 2.42]}, "guest_off_its_site_Å": 0.09, "largest_move_of_a_host_atom_Å": 0.51, "the_cell's_moment_μB": 1, "moment_on_the_guest_μB": 0.99, "highest_filled_orbital": {"eV": 0.82, "percent_on_the_guest": 94}, "lowest_empty_orbital": {"eV": 5.04, "percent_on_the_guest": 1}}, "-3": {"is_settled": false, "nearest_atoms_Å": {"O": [2.25, 2.3, 2.33, 2.4, 2.41, 2.44]}, "guest_off_its_site_Å": 0.24, "largest_move_of_a_host_atom_Å": 1.29, "the_cell's_moment_μB": 1, "moment_on_the_guest_μB": 1.0, "highest_filled_orbital": {"eV": 2.74, "percent_on_the_guest": 6}, "lowest_empty_orbital": {"eV": 5.03, "percent_on_the_guest": 2}}}}}, "structure": {"host": {"relaxed_in": "r²SCAN", "relaxed_by": "our DFT code", "cell": {"a": 5.916, "b": 11.826, "c": 8.22}, "sites": [["Pb", "4g", 0.2027, 0.1301, 0], ["Pb", "4h", 0.1936, 0.1242, 0.5], ["Zr", "8i", 0.2397, 0.3762, 0.2504], ["O", "4e", 0, 0, 0.2963], ["O", "4f", 0, 0.5, 0.2687], ["O", "4g", 0.1987, 0.9032, 0], ["O", "4h", 0.2235, 0.8446, 0.5], ["O", "8i", 0.0328, 0.2382, 0.2205]], "starting_structure": "a measured one from the Crystallography Open Database"}, "defect_in_r²SCAN": {"supercell_vectors_Å": [[-5.916, 0.0, 8.22], [5.916, 0.0, 8.22], [0.0, 11.826, 0.0]], "the_16_nearest_atoms_from_the_guest_by_charge_Å": {"+1, not settled": [["O", -1.15, -1.84, -0.19], ["O", 1.51, 1.56, 0.47], ["O", -1.76, 1.29, 0.42], ["O", 0.3, -0.47, 2.16], ["O", 0.43, 0.48, -2.15], ["O", 1.86, -1.31, -0.29], ["Pb", 2.73, 0.0, 2.08], ["Pb", 2.8, -0.06, -2.12], ["Pb", -0.21, -3.03, 2.0], ["Pb", -0.17, -3.0, -2.1], ["Pb", 0.33, 3.06, -2.02], ["Pb", 0.4, 2.98, 2.23], ["Pb", -3.17, -0.06, -2.06], ["Pb", -3.31, 0.0, 1.85], ["Zr", 0.02, -0.06, -4.12], ["Zr", 0.01, -0.02, 4.15]], "0, not settled": [["O", -1.61, 1.45, 0.27], ["O", -1.19, -1.83, -0.18], ["O", 0.43, 0.44, -2.15], ["O", 1.55, 1.54, 0.49], ["O", 0.29, -0.49, 2.16], ["O", 1.85, -1.33, -0.31], ["Pb", 2.73, 0.01, 2.1], ["Pb", 2.8, -0.06, -2.12], ["Pb", -0.26, -3.03, 1.99], ["Pb", -0.21, -3.0, -2.1], ["Pb", 0.32, 3.04, -2.05], ["Pb", 0.39, 2.98, 2.17], ["Pb", -3.17, -0.07, -2.04], ["Pb", -3.22, 0.04, 1.97], ["Zr", 0.01, -0.02, -4.13], ["Zr", 0.0, -0.02, 4.15]], "-1, not settled": [["O", -1.44, -1.64, -0.55], ["O", -1.16, 1.95, 0.16], ["O", 0.42, -0.5, 2.21], ["O", 0.5, 0.54, -2.23], ["O", 1.81, 1.46, 0.47], ["O", 1.74, -1.53, -0.53], ["Pb", 2.78, 0.05, 2.15], ["Pb", 2.83, -0.12, -2.11], ["Pb", 0.41, 3.02, 1.9], ["Pb", -0.19, -2.94, -2.1], ["Pb", 0.33, 3.0, -2.08], ["Pb", -3.12, -0.12, -2.04], ["Pb", -0.15, -3.08, 2.1], ["Pb", -3.18, 0.03, 2.08], ["Zr", -2.83, 3.0, -0.03], ["Zr", 0.05, 0.02, 4.13]], "-3, not settled": [["O", -1.54, -1.51, -0.65], ["O", -0.8, 0.55, 2.07], ["O", 1.7, -1.44, -0.67], ["O", 1.68, 1.6, 0.35], ["O", -1.16, 2.06, -0.27], ["O", 0.4, 0.57, -2.3], ["Pb", 2.59, -0.01, 2.01], ["Pb", -0.1, 2.89, 1.8], ["Pb", 2.71, 0.0, -2.31], ["Pb", -0.29, -2.84, -2.21], ["Pb", 0.05, 2.89, -2.2], ["Pb", -0.2, -3.08, 1.94], ["Pb", -3.23, 0.05, 1.92], ["Pb", -3.23, -0.04, -2.12], ["Zr", 0.01, 0.07, 3.88], ["Zr", 2.95, -2.93, -0.17]]}}}, "notes": {"on all the methods": ["The perfect crystal gains by a distortion that a defect or a carrier set off in another calculation, so it is probably unstable at 0 K. These numbers count from the undistorted form, and a state whose cell has taken up that distortion comes out too low.", "Charges from +4 to −4 were calculated, in a supercell of 80 atoms whose images lie 10.1 Å apart. There, at one mean-value k-point, away from Γ, VASP relaxed 103 defect structures with PBEsol, and then, with r²SCAN, the best at each charge that the defect held. A relaxation stops, often at its first step in the second functional, once it is predicted to gain under 4 meV more in the first or 8 meV in the second (16 after its first step), and that gain is counted. One that runs out of steps may have up to 50 meV left. The size correction (after Kumagai and Oba) uses a static permittivity of 46 to 157 by axis.", "An electron that might trap itself beside it wasn't sought.", "Every value leaves out spin–orbit coupling, which in r²SCAN narrows the host's gap by 0.29 eV (9%).", "The host was relaxed with its symmetry kept. On a coarser k-mesh that both codes took, VASP's gap with the supercell's PAW files differs from our DFT code's in HSE06 by +0.016 eV (+0.4%), and in DD-RSH-CAM by +0.048 eV (+1.1%). The conduction-band bottom is set by our DFT code's gap, so depths below it from VASP's cells would change by as much against VASP's own.", "DD-RSH-CAM's share of exact exchange comes from the electronic permittivity in r²SCAN, and wasn't made self-consistent. Fitted to the screening in the random-phase approximation on r²SCAN's bands, its inverse range is 1.36 Å⁻¹.", "The search can miss a lower structure. In the quickest 59 settled defects of a random sample, twelve further random starting structures at each charge that they held lowered the least energy at some Fermi level by over 0.1 eV in 8, in r²SCAN's first supercell, and by up to 1.3 eV (26% of that gap). This record's search had no such random structures.", "To scale any error here, 0.1 eV is 2.6% of this crystal's gap in HSE06. The tests and other runs of ours that the methods' notes cite mostly used earlier builds of the programs."], "on r²SCAN": ["At a charge of −2, HSE06's search found another spin lower, by up to 0.52 eV. That may not have been run or counted in r²SCAN, so its energy there may be too high, and a level wrong or missing.", "The band edges are HSE06's, by our DFT code, 3.9 eV apart, with the top placed by VASP. Aligned by the mean electrostatic potential, HSE06's valence-band top lies 0.45 eV below r²SCAN's, and its conduction-band bottom 0.14 eV above r²SCAN's, whose gap is 3.27 eV with the supercell's settings. Unless it is said below, a deep level stays put while those edges move, so its depth changes by that edge's shift.", "The defect's levels aren't settled, since at a charge of +4 and −4 a rearrangement reached the far half of the cell. Started from the same rearrangement, the perfect supercell gains nothing that matters in PBEsol, so the rearrangement is the defect's own, and reaches too far for this cell.", "The study goes on without counting those runs of the defect, so none of the numbers below is settled. As the Fermi level rises through the gap, the defect's charge goes from +1 to 0, then −1, then −3. (+1/0) lies 0.35 eV above the valence-band top and 3.51 eV below the conduction-band bottom: its hole traps itself on and around one Pb (one with 3 O neighbours). That comes from the closed shell's own orbital, counted from the band edge, which avoids the self-interaction that spreads such a carrier. This level moves with that edge, so HSE06's shift is no part of its depth. In our tests a carrier that spreads this far over its neighbours came out 0.2 to 0.3 eV too deep in a cell of the usual size. This study doesn't try the perfect crystal, which may trap a hole as deeply by itself. (0/−1) lies 2.85 eV above the valence-band top and 1.00 eV below the conduction-band bottom. (−1/−3) lies 3.63 eV above the valence-band top and 0.23 eV below the conduction-band bottom. It takes more than one electron at once (negative U), and there the charge −2 lies 0.38 eV higher.", "At a charge of 0, it has 6 O at 2.18 to 2.30 Å, where Zr had 6 O at 2.04 to 2.21 Å. At a charge of −1, with one unpaired electron and 93% of the atoms' spin on one Ce, it has 6 O at 2.25 to 2.38 Å, where Zr had 6 O at 2.04 to 2.21 Å. At a charge of −3, with one unpaired electron and 89% of the atoms' spin on one Ce, it has 6 O at 2.25 to 2.40 Å, where Zr had 6 O at 2.04 to 2.21 Å, and one O atom has moved 1.3 Å off its site. At a charge of +1 the defect has the trapped hole. 29% of its orbital is on one Pb, with 42% in all on three O nearby. The Pb's 3 bonds to O, of 2.46 to 2.54 Å, shorten by 0.10 Å.", "Formation energy, not settled: 0.86 eV with the Fermi level in mid-gap (0.51 eV at the valence-band top and −0.60 eV at the conduction-band bottom), under the conditions of growth that favour the defect most, with chemical potentials, counted from the elements at 0 K, of −8.97 eV for Ce and −9.04 eV for Zr, in equilibrium with solid CeO₂ from the Materials Project and solid ZrO₂ from the Materials Project. Where the energy is below zero, the defect would form until it had moved the Fermi level. These energies put the crystal 34 meV per atom above its competing phases of other formulas, so it is taken as level with them, which narrows the chemical potentials' range or fixes them.", "At a charge of −1 the defect can capture a hole from the valence-band top, which frees 2.85 eV. Its luminescence isn't settled, since its levels aren't, so these numbers are only for information. The atoms then move, by 8.9 amu^½ Å in mass-weighted distance, and give 0.88 eV to phonons, so the emission peaks at 1.97 eV. Of that relaxation, 0.30 eV is the correction for the cell's size, mostly for the ions' polarisation beyond it. The motion and its forces are only those within the cell. By the forces that set off that motion, the phonons' mean energy is 71 meV, and so the Huang–Rhys factor is 12. That makes the band 0.59 eV wide at half its height in the cold, and 0.63 eV at 300 K. The two states' parabolas cross 1.1 eV up, which is the classical barrier to capture without light. Any error in HSE06's gap passes into these energies.", "At a charge of +4 and −4 at least one starting structure didn't settle, or moved atoms too far out for this cell, and is left out. Where Ce has a partly filled d or f shell, its levels are less sure, since r²SCAN misplaces such a shell. Spin–orbit coupling is left out, though it is strong in the f shell of Ce. That near the conduction-band bottom, and at so high a charge, (−1/−3) may not lie in the gap at all, given the error of the correction for the cell's size.", "These further numbers aren't settled. States at a charge of +4 and −4 aren't counted, since a rearrangement reached the far half of the cell. If they are counted, then by r²SCAN's own states, at +4, +3, +2, +1, 0, −1, −2, −3 and −4, without the trapped one, (+4/0) lies 0.71 eV above the valence-band top, and the uncounted state at a charge of −4 misses being stable by 0.01 eV.", "The chemical potentials rest on energies at 0 K in r²SCAN, by our DFT code, of the elements, the host and any competing phases, each relaxed within its symmetry and searched for lower magnetic states in small cells. Those phases were picked from lists of known and predicted crystals by earlier calculations and learned potentials' estimates, so one may have been missed. Unmeasured cells that seem to be only the host with a little of the guest weren't counted.", "The formation energy depends only on the difference between the two chemical potentials, and other pairs may give the same.", "Only the nearest neighbours are listed, so longer bonds may be left out."], "on HSE06": ["The defect's levels aren't settled, since at a charge of +4 and −4 a rearrangement reached the far half of the cell. Started from the same rearrangement, the perfect supercell gains nothing that matters in PBEsol, so the rearrangement is the defect's own, and reaches too far for this cell. The study goes on without counting those runs of the defect, so none of the numbers below is settled.", "Our DFT code then relaxed the perfect cell and 14 of the defect's structures in HSE06, on the same lattice. The perfect cell's atoms moved by up to 0.05 Å, which gained 0.08 eV, and the defect's structures were given the same moves beforehand. The valence-band top and the gap of 3.92 eV are HSE06's by our DFT code for the crystal's own cell, whose atoms were relaxed likewise, but on a k-mesh and with its symmetry kept. That widened the gap by 0.07 eV.", "At each structure's end our DFT code searched for a lower electronic state, with the net spin free. The atoms were held in that search, so it can miss a state that is lower only once they have moved. At a charge of −2 the state that counts is that search's, with opposed moments and no net spin, and lies 0.52 eV below the state with no net spin from which the search began, which is part of its gain on relaxing.", "As the Fermi level rises through the gap, the defect's charge goes from +4 to 0, then −1, then −3. (+4/0) lies 0.43 eV above the valence-band top and 3.50 eV below the conduction-band bottom. It takes more than one electron at once (negative U), and there the charge +3 lies 0.74 eV higher, +2 lies 0.63 eV higher and +1 lies 0.30 eV higher. (0/−1) lies 2.58 eV above the valence-band top and 1.35 eV below the conduction-band bottom. (−1/−3) lies 3.65 eV above the valence-band top and 0.27 eV below the conduction-band bottom. It takes more than one electron at once (negative U), and there the charge −2 lies 0.43 eV higher.", "Counting from the valence-band top, the study from r²SCAN's energies, in HSE06's gap of 3.85 eV on r²SCAN's structure, has (+1/0) at 0.35 eV; (0/−1) at 2.85 eV; (−1/−3) at 3.63 eV. That study's energy at a charge of +1 isn't plain r²SCAN's, whose self-interaction tends to spread a carrier. The trapped hole's energy is taken from its orbital, as calculated in the same structure without that carrier.", "At a charge of 0, it has 6 O at 2.15 to 2.30 Å, where Zr had 6 O at 2.03 to 2.23 Å. At a charge of −1, with one unpaired electron and 97% of the atoms' spin on one Ce, it has 6 O at 2.25 to 2.39 Å, where Zr had 6 O at 2.03 to 2.23 Å. At a charge of −3, with one unpaired electron and 96% of the atoms' spin on one Ce, it has 6 O at 2.27 to 2.43 Å, where Zr had 6 O at 2.03 to 2.23 Å, and one O atom has moved 1.3 Å off its site. At a charge of +4, it has 6 O at 2.08 to 2.43 Å, where Zr had 6 O at 2.03 to 2.23 Å, and one O atom has moved 1.6 Å off its site, and two O have formed a bond of 1.42 Å.", "The defect's own relaxation in HSE06 gained 0.12 eV at +4, 0.11 eV at +3, 0.09 eV at +2, 0.02 eV at +1, 0.02 eV at 0, 0.04 eV at −1, 0.59 eV at −2, 0.12 eV at −3 and 0.11 eV at −4. With self-interaction taken out, the study in r²SCAN traps a hole 0.35 eV from the valence-band top, at a charge of +1. Methods can differ by half an eV or more on such a carrier, even on one structure.", "At a charge of −1 the defect can capture a hole from the valence-band top, which frees 2.58 eV. Its luminescence isn't settled, since its levels aren't, so these numbers are only for information. The atoms then move, by 8.7 amu^½ Å in mass-weighted distance, and give 1.07 eV to phonons, so the emission peaks at 1.51 eV. Of that relaxation, 0.32 eV is the correction for the cell's size, mostly for the ions' polarisation beyond it. The motion and its forces are only those within the cell. By the forces that set off that motion, the phonons' mean energy is 73 meV, and so the Huang–Rhys factor is 15. That makes the band 0.66 eV wide at half its height in the cold, and 0.70 eV at 300 K. The two states' parabolas cross 0.53 eV up, which is the classical barrier to capture without light. Any error in HSE06's gap passes into these energies.", "At a charge of +4 and −4 at least one starting structure didn't settle, or moved atoms too far out for this cell, and is left out. Where Ce has a partly filled d or f shell, its levels are less sure, since its starting structures and spins come from semilocal functionals, and a hybrid too can misplace such a shell. Spin–orbit coupling is left out, though it is strong in the f shell of Ce. That near the conduction-band bottom, and at so high a charge, (−1/−3) may not lie in the gap at all, given the error of the correction for the cell's size.", "These further numbers aren't settled. States at a charge of +4 and −4 aren't counted, since a rearrangement reached the far half of the cell before the hybrid's own relaxation. If they are counted, then by HSE06's own states, at +4, +3, +2, +1, 0, −1, −2, −3 and −4, (+4/0) lies 0.65 eV above the valence-band top, and (−3/−4) lies 0.08 eV below the conduction-band bottom.", "This Ce has no valence electron left to give once the defect's charge is 0, so at +4 the further holes are on the host's atoms.", "Only the nearest neighbours are listed, so longer bonds may be left out."], "on DD-RSH-CAM": ["The defect's levels aren't settled, since at a charge of +4 and −4 a rearrangement reached the far half of the cell. Started from the same rearrangement, the perfect supercell gains nothing that matters in PBEsol, so the rearrangement is the defect's own, and reaches too far for this cell. The study goes on without counting those runs of the defect, so none of the numbers below is settled.", "Our DFT code then relaxed the perfect cell and 14 of the defect's structures in DD-RSH-CAM, on the same lattice. The perfect cell's atoms moved by up to 0.17 Å, which gained 0.35 eV, and the defect's structures were given the same moves beforehand. The valence-band top and the gap of 4.42 eV are DD-RSH-CAM's by our DFT code for the crystal's own cell, whose atoms were relaxed likewise, but on a k-mesh and with its symmetry kept. That widened the gap by 0.08 eV. DD-RSH-CAM's share of exact exchange falls from 100% at short range to 18% at long range, which is the inverse of the crystal's electronic permittivity, and is half way between at 0.4 Å. Where a band edge is made of d levels whose shell isn't full, DD-RSH-CAM's gap can be far too wide: by 1 to 3 eV in the monoxides from MnO to NiO (Liu et al., 2020, J. Phys.: Condens. Matter 32, 015502). In our tests it is 0.7 eV too wide in TiO₂, whose shell is empty, and in LiCoO₂, whose cobalt has no moment, it is 6.5 eV where HSE06 gives 4.2.", "At each structure's end our DFT code searched for a lower electronic state, with the net spin free. The atoms were held in that search, so it can miss a state that is lower only once they have moved. For the states that count it found none more than 0.03 eV lower.", "Its levels in DD-RSH-CAM aren't settled, since the perfect crystal itself gains 0.34 eV in that hybrid, on r²SCAN's lattice, by the distortion that the defect sets off.", "Counting from the valence-band top, the study from r²SCAN's energies, in HSE06's gap of 3.9 eV, has (+1/0) at 0.35 eV; (0/−1) at 2.85 eV; (−1/−3) at 3.63 eV. That puts (+1/0) 3.51 eV, (0/−1) 1.00 eV and (−1/−3) 0.23 eV below HSE06's conduction-band bottom. That study's energy at a charge of +1 isn't plain r²SCAN's, whose self-interaction tends to spread a carrier. The trapped hole's energy is taken from its orbital, as calculated in the same structure without that carrier.", "These further numbers aren't settled. States at a charge of +4 and −4 aren't counted, since a rearrangement reached the far half of the cell before the hybrid's own relaxation. If they are counted, then by DD-RSH-CAM's own states, at +4, +3, +2, +1, 0, −1, −2, −3 and −4, the metastable (+1/0) lies 0.43 eV above the valence-band top, (+4/0) lies 0.94 eV above the valence-band top, (0/−1) lies 1.45 eV below the conduction-band bottom, (−1/−3) lies 0.47 eV below the conduction-band bottom and the uncounted state at a charge of −4 misses being stable by 0.47 eV."]}, "run_times": ["HSE06 single point, with a search for lower states, in our DFT code (80 atoms): 17 s on one H100.", "HSE06 relaxation, with a search for lower states, in our DFT code (80 atoms): 17 s on one H200.", "HSE06 band edges of the host in our DFT code (40 atoms): 43 s on 16 vCPUs (AMD EPYC).", "HSE06 relaxation of the host's own cell in our DFT code (40 atoms): 519 s on 8 vCPUs (Intel Xeon).", "HSE06 band edges of the host in our DFT code (40 atoms): 272 s on 8 vCPUs (Intel Xeon).", "HSE06 relaxation, with a search for lower states, in our DFT code, 14 runs (80 atoms): 1,329 to 10,169 s each on 8 vCPUs (AMD EPYC, Intel Xeon).", "DD-RSH-CAM single point, with a search for lower states, in our DFT code (80 atoms): 790 s on 8 vCPUs (AMD EPYC).", "DD-RSH-CAM relaxation, with a search for lower states, in our DFT code, 16 runs (80 atoms): 965 to 19,668 s each on 8 vCPUs (AMD EPYC, Intel Xeon).", "DD-RSH-CAM band edges of the host in our DFT code (40 atoms): 105 s on 16 vCPUs (AMD EPYC).", "DD-RSH-CAM relaxation of the host's own cell in our DFT code (40 atoms): 431 s on 8 vCPUs (AMD EPYC).", "DD-RSH-CAM band edges of the host in our DFT code (40 atoms): 444 s on 8 vCPUs (Intel Xeon).", "HSE06 single point, with a search for lower states, in our DFT code (80 atoms): 845 s on 8 vCPUs (Intel Xeon)."]}